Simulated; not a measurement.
{"formula": "La2Ir3AgSn4", "space_group": "P-4m2", "property": "Mössbauer parameters", "of": {"nucleus": "119Sn"}, "method": {"name": "r²SCAN", "program": "dft", "known_error": "In our tests its isomer shifts missed 27 measured ones by 0.12 mm/s on average, and its splittings were typically a quarter off, and too large for tin(II)."}, "notes": ["The parameters are for atoms at rest. Velocities are for the γ ray of 23.87 keV. The splitting has the sign of eQVzz, for the excited level's tabulated quadrupole moment Q of −132 mb (Stone, IAEA, INDC(NDS)-0833, 2021). A site's number counts its element's sites in the structure's order.", "The isomer shift is against CaSnO₃ or SnO₂, from the density at the nucleus by a straight line that is fitted to the measured shifts of 27 sites. How well it ranks similar crystals hasn't been tested.", "Spin–orbit coupling is left out, which can move the gradients at and beside Ir and Sn. In our tests it moved some heavy elements' by next to nothing, and Bi's in Bi₂Se₃ by over half."], "values": {"sites": {"Sn1": {"isomer_shift_mm_per_s": 1.53, "quadrupole_splitting_mm_per_s": 0.57, "Vzz_1e21_V_per_m2": -6.87, "asymmetry": 0, "Vzz_axis": "along c"}, "Sn2": {"isomer_shift_mm_per_s": 1.56, "quadrupole_splitting_mm_per_s": 0.58, "Vzz_1e21_V_per_m2": -6.97, "asymmetry": 0, "Vzz_axis": "along c"}, "Sn3": {"isomer_shift_mm_per_s": 1.63, "quadrupole_splitting_mm_per_s": -0.73, "Vzz_1e21_V_per_m2": 8.56, "asymmetry": 0.4, "Vzz_axis": "at right angles to c"}}, "mean_isomer_shift_mm_per_s": 1.59}, "structure": {"cell": {"a": 4.561, "c": 10.844}, "sites": [["La", "2g", 0, 0.5, 0.2556], ["Ir", "1a", 0, 0, 0], ["Ir", "2g", 0, 0.5, 0.6278], ["Ag", "1b", 0.5, 0.5, 0], ["Sn", "1c", 0.5, 0.5, 0.5], ["Sn", "1d", 0, 0, 0.5], ["Sn", "2g", 0, 0.5, 0.866]], "relaxed_in": "r²SCAN", "starting_structure": "a calculated one from the Alexandria database"}, "ground_state": {"method": "r²SCAN", "program": "dft", "energy_above_hull_meV_per_atom": 40, "magnetic_order": "none"}, "notes_on_the_results": {"notes": ["By Löwdin's projections, Sn1's valence shell holds 1.33 s and 2.74 p electrons, of which the p orbital along the axis of Vzz holds 1.00 electrons, and the two across it 0.87 each on average; Sn2's valence shell holds 1.34 s and 2.73 p electrons, of which the p orbital along the axis of Vzz holds 1.00 electrons, and the two across it 0.87 each on average; Sn3's valence shell holds 1.41 s and 2.97 p electrons, of which the p orbital along the axis of Vzz holds 1.00 electrons, and the two across it 0.99 each on average. These counts move charge from anions to cations, so they compare only between sites with like neighbours, and to about 0.03 electron. In our tests an imbalance of under 0.2 electron followed the gradient poorly. In a few test crystals an s electron was worth about +3.6 mm/s of shift, and a p electron −0.4."]}, "run_times": {"this_property": ["r²SCAN single point with electric field gradients (10 atoms, 1,690 k-points): 31 s on 16 vCPUs (AMD EPYC).", "r²SCAN single point with electric field gradients (10 atoms, 784 k-points): 58 s on 4 vCPUs (AMD EPYC).", "r²SCAN single point (10 atoms, 384 k-points): 50 s on 4 vCPUs (AMD EPYC).", "Together these used 15 vCPU-minutes."]}}